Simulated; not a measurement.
{"property": "adsorption energy", "adsorbate": "AlMe3", "adsorbate_name": "trimethylaluminium", "adsorbate_formula": "C3H9Al", "surface": "a free monolayer of WSe₂", "series": ["Adsorption of the methylaluminium chlorides on a free monolayer of WSe₂, changing the number of Cl", "Adsorption of compounds of Al on a free monolayer of WSe₂, changing the ligands", "Adsorption of the compounds MMe3 on a free monolayer of WSe₂, changing the central atom M", "Adsorption of AlMe3 on layered materials, changing the material"], "definition": "The energy of the slab with one adsorbate, less those of the relaxed clean slab and the free adsorbate, so that a negative one means binding. It has no zero-point, thermal or spin–orbit term.", "method": "Plane-wave PAW DFT, with a dipole correction and Gaussian smearing of 0.01 eV, extrapolated to none. r²SCAN+rVV10 relaxed the slabs at a cutoff of 570 eV with a shifted 2×2 mesh. rev-vdW-DF2, RPBE-D3, HSE06-D3 and ωB97M-V are self-consistent single points on those structures, at 510 eV (570 for ωB97M-V). D3 is the dftd3 library's, with zero damping for RPBE and Becke–Johnson damping for HSE06. The free adsorbate is in a box, at Γ, relaxed from a conformer that the learned potential OrbMol chose. The DFT code's cutoffs are the middle of a smooth edge, and its single points have its search for lower electronic states. The slab's runs have no spin, and that with the adsorbate was tested for a magnetic state.", "slab": "The sheet has the bulk crystal's lattice, and one atom is held so that it can't drift. Its cell has 32 Se and 16 W, and one adsorbate on one side, which is 0.66 per nm².", "search": "The learned potential PET-MAD with D3 and another learned potential proposed poses from 240 starts and 48 further moves. DFT took a few steps in 10 trials, and went on to relax 3. The search was for the whole molecule, and didn't look for its reactions, whose products may lie much lower. Starts were put in contact, so a barrier may lie between the gas and a structure here.", "known_errors": "Against 9 measured energies of hydrocarbons, N₂ and CO on graphite or graphene, r²SCAN+rVV10 passed our check. It missed them by 0.01 eV on average (3% of their mean), and changes between like cases by 0.02 eV (7%). The other methods' errors in the energies were 6% in rev-vdW-DF2 and 6% in RPBE-D3. None of those adsorbates had Al, so this case counts as unchecked. In 76 adsorptions of molecules on silicon and, less often, its oxide and nitride, mostly weak ones, the mean differences from our values corrected to CCSD(T) were 8% (0.05 eV) for r²SCAN+rVV10, 10% for rev-vdW-DF2, 12% for ωB97M-V, 15% for RPBE-D3 and 17% for HSE06-D3. In 70 random cases, two searches that were at least as thorough as this one differed by over 0.05 eV in five (by up to 1.2 eV, or about 50%), and in a sixth only one of them found a minimum with the molecule whole. So a lower structure is missed in a few per cent or more. In 25 cases, 1.3 to 2 times the area moved the energy by 0.02 eV on average (1%), and 0.19 at most. In 27 cases on nine crystalline faces, a slab half as thick again moved it by 0.01 eV on average (1%) and 0.08 at most, but on rutile TiO₂(110) the thickness moved it by up to 0.3 eV (12%).", "notes": ["The energies count from a single molecule, but its vapour can be largely dimers or larger clusters, from which it would bind less strongly."], "adsorption_energy_eV": {"r²SCAN+rVV10": -0.54, "rev-vdW-DF2": -0.49, "RPBE-D3": -0.63, "HSE06-D3": -0.83, "ωB97M-V": -0.62}, "agreement": "The 5 functionals agree on the sign. They span 0.34 eV, or 63% of r²SCAN+rVV10's value.", "the_same_from_half_of_Al2Me6_eV": {"r²SCAN+rVV10": 0.02, "rev-vdW-DF2": -0.05, "RPBE-D3": -0.22, "HSE06-D3": -0.3, "ωB97M-V": -0.14}, "log10_of_the_desorption_rate_per_s": {"about": "Only an estimate, which takes the binding energy for the barrier. Its prefactor of 1e16 per second is assumed, and could be off by two or three powers of ten. Each 0.1 eV of error in the energy is about another, and r²SCAN+rVV10 mostly binds too strongly, so the true rate is probably higher, and may lie outside the range. A reaction may come first.", "150 °C": {"r²SCAN+rVV10": 10, "range_over_the_functionals": [6, 10]}, "300 °C": {"r²SCAN+rVV10": 11, "range_over_the_functionals": [9, 12]}}, "in_r²SCAN+rVV10": {"geometry": {"about": "A bond here is a distance within 0.4 Å of the sum of two covalent radii, or 0.3 Å with H, and a partial one within about 0.7 Å.", "binding": "Its Al is near enough to the surface's Se for a long or partial bond.", "bonds_to_the_surface": {"adsorbate Al (which had bonds to 3 C) to surface Se (which had bonds to 3 W)": {"ang": [2.97], "bond_index_ICOBI": [0.25]}}, "height_of_its_lowest_Al_over_the_outermost_Se_ang": 2.97, "angles_free_and_adsorbed_deg": {"at its bonded Al": [[120.0, 120.0, 120.0], [118.1, 118.2, 118.3]]}, "largest_move_in_the_slab_but_for_H_ang": {"Se": 0.02}, "shortest_distance_to_its_periodic_images_ang": 8.71}, "parts_of_the_energy_eV": {"straining_the_slab": 0.0, "straining_the_adsorbate": 0.08, "joining_the_two_in_those_shapes": -0.62}, "rVV10's_term_within_the_whole_eV": -0.34, "bader_charges_e": {"net_on_the_adsorbate's_atoms": -0.02, "at_its_closest_bonds_before_and_after": {"adsorbate Al (which had bonds to 3 C)": [2.35, 2.34], "surface Se (which had bonds to 3 W)": [-0.59, -0.69]}}, "dipole_of_the_free_adsorbate_debye": 0.0, "shift_of_the_vacuum_level_on_adsorption_eV": 0.21, "structure": {"about": "In Å, from the slab's nearest atom, with z along the outward normal.", "cell_ang": [[13.2, 0.0, 0.0], [-6.6, 11.431, 0.0], [0.0, 0.0, 24.0]], "adsorbate": ["Al 0.01 -0.01 2.97", "C 1.93 0.28 3.23", "H 2.33 1.16 2.72", "H 2.56 -0.57 2.96", "H 2.08 0.46 4.30", "C -1.20 1.52 3.23", "H -2.16 1.42 2.73", "H -0.77 2.48 2.96", "H -1.42 1.56 4.31", "C -0.70 -1.81 3.23", "H -1.76 -1.93 2.97", "H -0.14 -2.60 2.72", "H -0.62 -2.03 4.31"], "nearest_atoms_of_the_slab": ["Se 0.00 0.00 0.00", "Se 3.31 0.00 -0.01", "Se -1.66 -2.87 -0.01", "Se -1.65 2.87 -0.01", "Se 1.66 -2.86 0.00", "Se 1.65 2.86 0.00", "Se -3.31 0.00 0.00", "Se 0.00 -5.72 -0.01", "Se 4.95 2.86 -0.01", "Se -4.95 2.86 -0.01"]}}, "orbital_levels_from_the_vacuum_eV": {"about": "A thin slab's edges differ from a thick crystal's, and may be those of either face. An empty level within 1.2 eV of the vacuum is left out.", "r²SCAN+rVV10": {"clean_slab_over_the_whole_zone": {"highest_filled": -5.35, "lowest_empty": -3.65}, "free_adsorbate": {"highest_filled": -6.51}, "clean_slab_on_the_mesh": {"highest_filled": -5.4, "lowest_empty": -3.58}, "with_the_adsorbate_on_the_mesh": {"highest_filled": -5.61, "lowest_empty": -3.79, "shares_of_those_on_the_adsorbate": [0.0, 0.0]}}, "HSE06": {"clean_slab_over_the_whole_zone": {"highest_filled": -5.48, "lowest_empty": -3.44}, "free_adsorbate": {"highest_filled": -7.15}, "clean_slab_on_the_mesh": {"highest_filled": -5.54, "lowest_empty": -3.36}, "with_the_adsorbate_on_the_mesh": {"highest_filled": -5.76, "lowest_empty": -3.59, "shares_of_those_on_the_adsorbate": [0.0, 0.0]}}}, "runs_below": "They are those on the slab with its adsorbate, and any that ran out of memory. The references' had like inputs, and are left out with their warnings. The first steps were stopped after six on purpose, which the DFT code can call a failure.", "run_times": ["relaxations with a learned potential, and not DFT (61 atoms): 23 s on one shared H100.", "search for poses with the learned potential PET-MAD-S 1.6.0 and D3 (61 atoms): 740 s on 16 vCPUs (AMD EPYC).", "r²SCAN+rVV10 first steps from several poses in the DFT code, 3 runs (61 atoms): 513 to 1,215 s each on 8 vCPUs (AMD EPYC).", "r²SCAN+rVV10 relaxation, 3 runs (61 atoms): 98 to 185 s each on 8 vCPUs (AMD EPYC, Intel Xeon).", "r²SCAN+rVV10 single point, 2 runs (61 atoms): 475 to 586 s each on 16 vCPUs (AMD EPYC).", "rev-vdW-DF2 and RPBE single points (61 atoms): 105 s on 8 vCPUs (AMD EPYC).", "HSE06 single point (61 atoms): 25 s on one H200.", "ωB97M-V single point (61 atoms): 63 s on one H200.", "run in the DFT code that needed more memory: 50 s on 8 vCPUs (AMD EPYC)."]}